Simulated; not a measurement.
{"material": "amorphous As₃₈Si₂₉Se₃₃", "nominal_atomic_percent": {"As": 38.0, "Se": 33.0, "Si": 29.0}, "how_its_cells_were_made": "A learned potential (a NEP) cooled 6 melts of about 100 atoms (starting temperature 1200 K) at 0.7 K/ps, under 0.3 GPa, and another, PET-MAD, annealed them. VASP, in r²SCAN+rVV10 without spin, then relaxed each glass's atoms and volume at 0 K. The melts were cooled under a load, which was chosen to bring six trial glasses near their measured densities. So fast a quench leaves more disorder than a real glass has, and the composition may really crystallise or unmix.", "cell": "Number 1 of 6. One cell's values scatter about the glass's.", "atoms_in_the_cell": {"As": 38, "Se": 33, "Si": 29}, "structure": {"method": "A learned potential's quench, last relaxed in r²SCAN+rVV10 by our DFT code.", "cubic_cell_side_angstrom": 13.874, "positions_angstrom": {"As": [[2.89, 10.58, 0.34], [0.51, 9.51, 11.69], [7.74, 7.29, 7.49], [8.2, 13.26, 6.65], [2.42, 8.85, 10.2], [6.98, 7.18, 5.16], [9.43, 4.46, 4.34], [5.05, 5.62, 5.2], [6.57, 11.25, 5.04], [1.86, 6.0, 3.11], [11.52, 13.04, 4.41], [2.3, 5.66, 7.93], [5.09, 9.61, 7.55], [5.6, 7.53, 8.64], [3.07, 6.71, 0.09], [2.01, 7.79, 6.74], [13.51, 1.16, 13.24], [8.29, 4.87, 7.89], [13.76, 13.08, 10.13], [5.52, 6.14, 0.53], [7.65, 3.56, 5.85], [8.31, 5.8, 2.48], [3.99, 7.81, 11.93], [8.67, 1.77, 7.36], [10.15, 12.12, 7.78], [0.98, 8.18, 2.35], [3.18, 11.23, 10.22], [2.07, 4.17, 5.93], [12.76, 7.94, 1.02], [5.38, 11.47, 11.37], [8.19, 3.33, 11.47], [5.8, 4.0, 11.06], [7.15, 10.18, 10.19], [13.6, 12.66, 12.58], [10.02, 2.76, 0.85], [11.7, 6.37, 2.59], [3.85, 12.81, 0.75], [0.15, 5.06, 4.62]], "Se": [[6.97, 0.72, 13.73], [6.7, 9.52, 0.32], [4.26, 1.74, 4.86], [11.66, 0.4, 9.56], [2.6, 3.31, 11.92], [13.46, 8.92, 4.22], [10.14, 9.79, 12.96], [9.87, 9.95, 6.64], [4.09, 12.76, 6.88], [7.95, 0.88, 3.34], [2.68, 2.02, 1.66], [13.32, 10.17, 7.95], [10.71, 5.73, 12.82], [11.9, 6.81, 6.85], [3.28, 0.04, 12.43], [1.78, 12.79, 4.04], [6.05, 0.41, 9.93], [0.27, 6.19, 11.47], [0.09, 4.39, 0.61], [0.46, 0.53, 6.78], [9.24, 13.23, 11.64], [13.45, 2.11, 3.12], [13.68, 3.34, 8.95], [8.51, 11.04, 3.65], [4.0, 8.96, 3.68], [11.49, 2.7, 6.23], [7.96, 7.04, 11.57], [10.81, 8.11, 9.86], [3.18, 2.07, 8.69], [5.29, 12.36, 3.21], [11.78, 12.81, 1.98], [9.71, 7.72, 2.91], [5.81, 3.73, 0.84]], "Si": [[10.21, 5.11, 1.12], [13.02, 10.79, 10.15], [7.77, 2.88, 13.81], [1.98, 1.66, 13.36], [9.13, 13.1, 4.46], [11.48, 8.83, 7.8], [6.14, 4.17, 8.67], [1.33, 2.55, 7.46], [3.88, 13.35, 4.69], [13.53, 0.37, 1.61], [6.45, 1.87, 8.17], [1.94, 13.68, 1.96], [12.67, 1.6, 7.88], [12.88, 6.12, 13.4], [3.2, 7.11, 4.76], [9.08, 11.66, 9.94], [5.61, 9.1, 5.34], [4.79, 9.85, 12.96], [1.63, 5.07, 12.93], [9.65, 2.39, 3.16], [7.59, 0.97, 11.52], [1.84, 11.46, 12.24], [4.66, 5.66, 7.55], [10.77, 10.22, 10.78], [5.9, 6.23, 12.0], [11.55, 1.52, 4.24], [4.53, 1.14, 7.05], [7.99, 9.26, 12.29], [13.85, 7.18, 5.67]]}}, "density": {"method": "The volume that VASP's r²SCAN+rVV10 gave after the learned potential's quench.", "known_error": "It was about 4% under the measured density in 32 chalcogenide glasses and films.", "g_per_cm3": 3.9}, "thermal_conductivity": {"method": "Calculated by the harmonic theory of Allen and Feldman, in r²SCAN+rVV10 without spin, by our plane-wave PAW DFT code. That relaxed the cell's atoms again at its volume, to 0.003 eV/Å, and found its force constants by perturbation theory, at 300 eV and Γ. They were interpolated to 4×4×4 wavevectors, with the long-ranged forces of the Born charges. A mode's diffusivity sums its couplings to the others by the heat flux, and we gave that sum's delta function a Gaussian's standard deviation of 0.54 meV, which is four spacings of the lower half of the modes. The modes have Bose–Einstein statistics, and the structure is frozen at every temperature. Anharmonicity, the long free paths of sound waves, any electrons' heat and a film's interfaces are left out.", "known_error": "It usually reads low, and it failed its check on changes. For about 35 chalcogenide glasses and films at room temperature, it gave a median of about 0.75 of the measured value, and 0.6 to 1.15 for eight in ten. Most bulk selenides read about 0.7, as did Ge₂Sb₂Te₅, the best-measured film, while one laboratory's films and two Te-rich glasses mostly read high. It followed the changes among bulk Ge–Ga–Se glasses, but among like tellurides it did worse than assuming none. Other temperatures are unchecked, and many such glasses soften or crystallise below 600 K.", "at_300_k_w_per_m_k": 0.185, "along_x_y_and_z_at_300_k_w_per_m_k": [0.219, 0.18, 0.157], "by_temperature_w_per_m_k": {"100 K": 0.156, "150 K": 0.171, "200 K": 0.178, "250 K": 0.183, "300 K": 0.185, "400 K": 0.188, "500 K": 0.19, "600 K": 0.191}}, "dielectric_response": {"method": "Perturbation theory in r²SCAN+rVV10 by our DFT code, on one shifted k-point, with the ions' part from the harmonic modes at Γ. One soft mode can dominate that part in a cell.", "known_error": "These weren't checked against measurements, and defect levels in a quenched cell's gap can inflate them. In 99 chalcogenide cells the electronic constant was a median 6% above that of a method in VASP, and the static one 9%. In this cell, the program warned that the k-points may be too few for this response.", "electronic_dielectric_constant": 8.76, "static_dielectric_constant": 11.3, "mean_born_charges_e": {"As": -0.09, "Se": -1.43, "Si": 1.74}}, "run_times": ["r²SCAN+rVV10 relaxation, perturbation theory with a field and Allen–Feldman sums in our DFT code (100 atoms): 778 s on 16 vCPUs (AMD EPYC)."]}